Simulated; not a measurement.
{"formula": "Ba2TiGe2O8", "space_group": "P4bm", "property": "relaxed structure and ground state", "method": {"name": "HSEsol", "program": "dft", "in_general": "The crystal is relaxed with density functional theory in a plane-wave PAW code, using HSEsol, a hybrid of PBEsol with a quarter of exact exchange at short range, with spin. DFT starts from a learned potential's guess (PET-MAD or PET-OMat) where that lies near the starting structure, and from the starting structure too where the guess goes far. A few collinear magnetic orders are tried wherever a moment survives, and the relaxation keeps the starting symmetry unless such an order lowers it. All this is at 0 K, for perfectly ordered crystals, without zero-point energy, spin–orbit coupling, a Hubbard U or long-range dispersion forces. Here r²SCAN relaxes each crystal first and searches its magnetic orders. HSEsol then relaxes it again on a coarser k-mesh, and its energy is corrected to the usual mesh by the change that r²SCAN shows between the two. In HSE06, where we tested it, that leaves an error of about 2 meV per atom in an insulator, and up to 20 in a metal. Where both functionals give a crystal no moments and a gap of over 0.15 eV, and r²SCAN shows that the coarser mesh displaces its structure, that is corrected in the same way.", "caveats": ["HSEsol keeps HSE06's screening length, which HSE06's authors chose partly by its agreement with 13 solids' measured band gaps, and this crystal may have been among them."]}, "structure": {"cell": {"a": 8.682, "c": 5.324}, "sites": [["Ba", "4c", 0.1717, 0.6717, 0], ["Ti", "2a", 0, 0, 0.4383], ["Ge", "4c", 0.3678, 0.8678, 0.4758], ["O", "2a", 0, 0, 0.7512], ["O", "2b", 0.5, 0, 0.3399], ["O", "4c", 0.3724, 0.8724, 0.795], ["O", "8d", 0.0808, 0.1983, 0.326]], "relaxed_in": "HSEsol", "starting_structure": "a measured one from the Crystallography Open Database", "before_relaxation": {"space_group": "Cmm2", "cell": {"a": 12.292, "b": 12.31, "c": 5.366}, "sites": [["Ba", "4d", 0.1723, 0, 0], ["Ba", "4e", 0, 0.3277, 0.0007], ["Ti", "4c", 0.25, 0.25, 0.5377], ["Ge", "4d", 0.3695, 0, 0.5037], ["Ge", "4e", 0, 0.1325, 0.5142], ["O", "2a", 0, 0, 0.6548], ["O", "2b", 0, 0.5, 0.6348], ["O", "4c", 0.25, 0.25, 0.2177], ["O", "4d", 0.3734, 0, 0.189], ["O", "4e", 0, 0.1246, 0.1925], ["O", "8f", 0.1143, 0.1914, 0.6548], ["O", "8f", 0.1922, 0.3924, 0.6368]]}}, "values": {"volume_Å3_per_atom": 15.44, "density_g_per_cm3": 4.93, "formation_energy_eV_per_atom": -2.636, "band_gap_eV": 5.61, "least_direct_gap_eV": 5.68, "magnetic_order": "none"}, "measured": ["Measured at an unlisted temperature, in space group Cmm2: a = 12.292 Å, b = 12.310 Å and c = 5.366 Å (Nippon Kagaku Kaishi, page 1557, 1981; COD 1535735). The relaxed volume is 1.1% smaller. The relaxed crystal is more symmetric than the measured one: its cell's shape differs by strains of up to 0.4%, and its atoms are displaced by up to 0.11 Å."], "notes_on_the_results": {"notes": ["Relaxed Ba₂TiGe₂O₈: space group P4bm, 26 atoms in the primitive cell, 15.44 Å³ per atom, 4.93 g/cm³", "The crystal began in space group Cmm2 with 26 atoms in the primitive cell, and ended within 0.03 Å of this higher symmetry.", "Neighbours: Ba has 10 O (8 at 2.69 to 3.02 and 2 at 3.48 Å) and 1 Ge at 3.49 Å [3 more O at 4.10 to 4.19 Å]. Ti has 5 O (1 at 1.67 and 4 at 1.95 Å) [TiO₅ square pyramid]. Ge has 4 O (1 at 1.70, 2 at 1.73 and 1 at 1.78 Å) [GeO₄ tetrahedron, angles 101 to 118°]. O1 has 1 Ti at 1.67 Å and 4 Ba at 3.48 Å. O2 has 2 Ge at 1.78 Å (132° apart) and 2 Ba at 2.78 Å. O3 has 1 Ge at 1.70 Å and 3 Ba (1 at 2.69 and 2 at 2.84 Å). O4 has 1 Ge at 1.73 Å, 1 Ti at 1.95 Å (Ge–O–Ti 134°) and 2 Ba at 2.77 and 3.02 Å. The shortest Ge–Ge distance is 3.25 Å, Ti–Ge 3.40 Å and Ba–Ti 3.97 Å.", "DFT ends in this structure both from the starting structure and from a learned potential's guess. Those two relaxations were in r²SCAN, from whose result HSEsol went on.", "Formation energy: −2.636 eV per atom, from bcc Ba (space group Im-3m), ω-Ti (space group P6/mmm, ferrimagnetic in the lowest state that our search found in HSEsol, unlike the real metal; HSEsol puts this form 27 meV per atom lower than hcp Ti), Ge (space group Fd-3m) and O₂ molecules.", "Magnetism: no moments.", "r²SCAN had relaxed the crystal to 15.84 Å³ per atom.", "The first relaxation, in r²SCAN, raised the starting structure's symmetry, so HSEsol began with the higher symmetry.", "Band gap (HSEsol): 5.61 eV, indirect, from a point near k = (0.25, 0.25, 0) to Γ. At their nearest, the two edges' k-points lie 0.26 Å⁻¹ apart. The least direct gap is 5.68 eV, at Γ. On this structure r²SCAN's gap is 4.63 eV, and its least direct gap is 4.69 eV. Here k is in the reciprocal axes of the conventional cell."]}, "run_times": {"this_calculation": ["r²SCAN single point, 4 runs (26 atoms): from 11 s (8 k-points) to 42 s (24 k-points, spin-polarised) on 4 vCPUs (Intel Xeon), summing to 2.2 min.", "r²SCAN relaxation, 2 runs (26 atoms): 20 s (24 k-points, 8 steps) and 25 s (90 k-points, 2 steps) on 16 vCPUs (Intel Xeon).", "r²SCAN relaxation (26 atoms, 16 k-points, 5 steps): 25 s on 4 vCPUs (Intel Xeon).", "HSEsol relaxation (26 atoms, 8 k-points, 8 steps): 5.9 min on 16 vCPUs (Intel Xeon).", "r²SCAN single point with band energies, 2 runs (26 atoms, 24 k-points): 15 s (bands at 25 k-points) and 21 s (bands at 33 k-points) on 16 vCPUs (Intel Xeon).", "HSEsol single point with band energies (26 atoms, 16 k-points, bands at 4 k-points): 3.3 min on 16 vCPUs (Intel Xeon).", "Together these used 3.0 vCPU-hours."]}}